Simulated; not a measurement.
{"formula": "Au8In2Sb", "space_group": "P-1", "property": "electric field gradients and quadrupole couplings", "method": {"name": "r²SCAN", "program": "dft", "known_error": "These runs use's own PAW data, which differ from the ground state's."}, "notes": ["The gradients are for atoms at rest. Vzz is the tensor's principal value of largest size. A coupling is the size of eQVzz/h, for the isotope's tabulated quadrupole moment Q (Stone, IAEA, INDC(NDS)-0833, 2021). A site's number counts its element's sites in the structure's order.", "Spin–orbit coupling is left out, which can move the gradients at and beside Au, In and Sb. In our tests it moved some heavy elements' by next to nothing, and Bi's in Bi₂Se₃ by over half."], "caution": "Some of these results are doubtful; see the notes after them.", "structure": {"cell": {"a": 4.799, "b": 6.201, "c": 9.431, "alpha": 122.68, "beta": 74.97, "gamma": 104.92}, "sites": [["Au", "2i", 0.1088, 0.5787, 0.1701], ["Au", "2i", 0.199, 0.1395, 0.3682], ["Au", "2i", 0.3348, 0.1456, 0.7565], ["Au", "2i", 0.447, 0.7066, 0.8983], ["In", "2i", 0.3218, 0.6526, 0.4548], ["Sb", "1a", 0, 0, 0]], "relaxed_in": "r²SCAN", "starting_structure": "a calculated one from the Alexandria database"}, "values": {"sites": {"Au1": {"Vzz_1e21_V_per_m2": 17.6, "asymmetry": 0.92, "Vzz_axis": "at 89° to its shortest bond (to Au)", "isotope": "197Au", "quadrupole_coupling_size_MHz": 232, "highest_NQR_line_MHz": 132}, "Au2": {"Vzz_1e21_V_per_m2": 18.1, "asymmetry": 0.22, "Vzz_axis": "at 71° to its shortest bond (to In)", "isotope": "197Au", "quadrupole_coupling_size_MHz": 239, "highest_NQR_line_MHz": 121}, "Au3": {"Vzz_1e21_V_per_m2": 19.7, "asymmetry": 0.47, "Vzz_axis": "at 83° to its shortest bond (to Au)", "isotope": "197Au", "quadrupole_coupling_size_MHz": 260, "highest_NQR_line_MHz": 135}, "Au4": {"Vzz_1e21_V_per_m2": 13.6, "asymmetry": 0.22, "Vzz_axis": "at 87° to its shortest bond (to Au)", "isotope": "197Au", "quadrupole_coupling_size_MHz": 180, "highest_NQR_line_MHz": 90.9}, "In": {"Vzz_1e21_V_per_m2": -5.31, "asymmetry": 0.43, "isotope": "115In", "quadrupole_coupling_size_MHz": 99.2, "highest_NQR_line_MHz": 16.3}, "Sb": {"Vzz_1e21_V_per_m2": -10.4, "asymmetry": 0.61, "isotope": "121Sb", "quadrupole_coupling_size_MHz": 137, "highest_NQR_line_MHz": 38.5}}}, "ground_state": {"method": "r²SCAN", "program": "dft", "energy_above_hull_meV_per_atom": 52, "magnetic_order": "none"}, "notes_on_the_results": {"notes": ["By Löwdin's projections in the DFT code, Au1's d orbitals hold 9.75 electrons, and dxy + dx²−y² − (dxz + dyz)/2 − dz² is −0.04, with z along the axis of Vzz; Au2's d orbitals hold 9.71 electrons, and dxy + dx²−y² − (dxz + dyz)/2 − dz² is −0.08, with z along the axis of Vzz; Au3's d orbitals hold 9.70 electrons, and dxy + dx²−y² − (dxz + dyz)/2 − dz² is 0.00, with z along the axis of Vzz. These counts move charge from anions to cations, so they compare only between sites with like neighbours, and to about 0.03 electron. A positive imbalance makes Vzz more positive, but uneven p orbitals, which aren't counted, often outweigh it.", "The gradient at Au1, Au2, Au3 and Au4 is less sure than the known error says. Those of linear gold(I) were 11 to 38% too small, and those of square-planar gold(III) up to 1.9 mm/s off, most of all where the measured one is near zero.", "At In and Sb, a coarser mesh of k-points may change the gradient by up to a quarter, or by 0.04 × 10²¹ V/m² where it is small.", "Where the asymmetry is near 1, Vzz's sign and axis say little.", "The remaining notes are on the crystal's structure and ground state.", "The crystal's relaxation moved far from the starting structure."]}, "run_times": {"this_property": ["r²SCAN single point with electric field gradients (11 atoms, 910 k-points): 82 s on 16 vCPUs (Intel Xeon).", "r²SCAN single point with electric field gradients on a coarser k-mesh as a check (11 atoms, 432 k-points): 35 s on 16 vCPUs (Intel Xeon).", "r²SCAN single point (11 atoms, 420 k-points): 22 s on 16 vCPUs (AMD EPYC).", "Together these used 37 vCPU-minutes."]}}